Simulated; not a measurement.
{"formula": "Ti3AsN", "space_group": "Cmcm", "property": "relaxed structure and formation energy", "method": {"name": "r²SCAN", "program": "dft", "known_error": "On compounds other than oxides and halides in our tests, it missed measured formation enthalpies by 0.06 eV per atom and volumes by 1.6% on average. Its competing phases and elements may have used any of our builds. Put on one zero, their energies agreed within 0.13 meV per atom in nine of ten, but about one magnetic run in fifty ended in another state."}, "notes": ["A learned potential took the relaxation's first steps, and DFT finished it. No distortion of lower symmetry was looked for, except any that an order of spins or orbitals brings, so the crystal may be unstable against one.", "The hull is built from a list of measured and predicted phases of these elements, in the same method. Most of those were relaxed by a learned potential and then loosely by DFT, which in a few left the potential's cell as it was.", "In our tests the cohesive energies of 22 transition metals missed by 0.4 eV per atom on average, and a compound carries its elements' errors in proportion.", "The states at the Fermi level are averaged over about 0.1 eV.", "A label such as Ti1 counts that element's sites, in the structure's order.", "The formation energy is relative to ω-Ti (lower in r²SCAN than its usual form), black As (not its usual form) and N₂ molecules.", "Our list of phases has no other structure of this formula, so none was compared."], "values": {"formation_energy_eV_per_atom": -1.397, "energy_above_hull_meV_per_atom": 0, "cohesive_energy_eV_per_atom": 5.74, "band_gap_eV": 0.0, "states_at_fermi_level_per_eV_per_atom": 0.44, "unenhanced_sommerfeld_coefficient_mJ_per_K2_per_mol_of_atoms": 1.04, "density_g_per_cm3": 5.83, "volume_Å3_per_atom": 13.25, "magnetic_order": "none", "dimensions_of_bonding": 3, "is_polar": false, "nearest_neighbours_Å": {"Ti–N": 2.05, "Ti–As": 2.56}, "neighbours": {"Ti1": "2 N at 2.05 Å (149° apart), 2 As at 2.56 Å and 10 Ti (4 at 2.94, 4 at 2.99 and 2 at 3.25 Å) [1 more As at 3.18 Å]", "Ti2": "2 N at 2.14 Å (99° apart), 3 As (2 at 2.60 and 1 at 2.67 Å) and 10 Ti at 2.79 to 3.25 Å", "As": "8 Ti (2 at 2.56, 4 at 2.60 and 2 at 2.67 Å)", "N": "6 Ti (2 at 2.05 and 4 at 2.14 Å)"}, "lowest_mixture_of_other_formulas": [{"formula": "Ti6N5", "space_group": "C2/m", "share_of_atoms": 0.44, "formation_energy_eV_per_atom": -1.854, "structure_is_from": "Alexandria"}, {"formula": "Ti12As7", "space_group": "P-6", "share_of_atoms": 0.38, "formation_energy_eV_per_atom": -0.997, "structure_is_from": "our own calculations"}, {"formula": "Ti2As", "space_group": "Pnma", "share_of_atoms": 0.18, "formation_energy_eV_per_atom": -0.938, "structure_is_from": "OQMD"}], "energy_above_that_mixture_meV_per_atom": -34}, "structure": {"cell": {"a": 3.248, "b": 10.305, "c": 7.915}, "sites": [["Ti", "4c", 0, 0.0533, 0.25], ["Ti", "8f", 0, 0.3706, 0.0517], ["As", "4c", 0, 0.745, 0.25], ["N", "4a", 0, 0, 0]], "relaxed_in": "r²SCAN", "before_relaxation": {"source": "a calculated one, made by putting other elements into a structure from the Materials Project or the Crystallography Open Database and relaxing it with the learned potential PET-OMat", "space_group": "Cmcm", "cell": {"a": 3.26, "b": 10.375, "c": 7.954}, "sites": [["Ti", "4c", 0, 0.0513, 0.25], ["Ti", "8f", 0, 0.3715, 0.0508], ["As", "4c", 0, 0.7452, 0.25], ["N", "4a", 0, 0, 0]]}}, "notes_on_the_results": {"notes": ["Through its 2 As and 2 N, Ti1 shares edges with 6 Ti, and corners with 12 Ti (Ti–N/As–Ti 79 to 180°). Through its 3 As and 2 N, Ti2 shares edges with 9 Ti, and corners with 13 Ti (Ti–N/As–Ti 89 to 180°).", "The relaxed crystal is itself among the listed phases, one from Alexandria.", "No lower state came from starting with parallel spins."]}, "run_times": {"relaxation_and_ground_state": ["The learned potential PET-MAD, first guess at the structure, which DFT may not use (10 atoms): 11 s on 4 vCPUs (AMD EPYC).", "r²SCAN single point, 4 runs (10 atoms): from 8 s (288 k-points, light settings) to 25 s (750 k-points) on 4 vCPUs, summing to 63 s.", "r²SCAN single point (10 atoms, 288 k-points, spin-polarised, light settings): 3 s on one H100 GPU.", "r²SCAN relaxation (10 atoms, 288 k-points, 6 steps): 18 s on 4 vCPUs (Intel Xeon 6975P-C).", "r²SCAN relaxation (10 atoms, 750 k-points, 5 steps): 4 s on one H100 GPU.", "r²SCAN single point with band energies (10 atoms, 400 k-points, bands at 292 k-points): 41 s on 4 vCPUs (Intel Xeon Platinum 8488C).", "Together these used 8.9 vCPU-minutes and 7 s of an H100."]}}